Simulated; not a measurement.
{"formula": "MnCO3", "space_group": "R-3c", "property": "the elastic constants, and the bulk, shear and Young's moduli", "method": {"name": "small strains, starting from the crystal as relaxed in BLYP", "program": "our DFT code", "run_in": "BLYP", "as_run": ["Our DFT code strained the relaxed crystal, in BLYP."], "by_quantity": ["bulk modulus: BLYP, Hill's mean"], "in_general": "The cell is strained slightly along each independent direction, its atoms are relaxed, and the elastic constants are read from the stresses, in the ground state's own method and magnetic order. The moduli are Hill's means for a dense polycrystal at 0 K. They say how a perfect crystal gives at first, and nothing of when it yields or breaks. Our DFT code, VASP or ABINIT gives the forces and stresses, and our own scripts fit the constants to them. Outside our DFT code they also relax the atoms, and they correct VASP's stress for its cutoff."}, "notes": ["Our DFT code strained the relaxed crystal, in BLYP."], "values": {"bulk_modulus_in_GPa": 89, "shear_modulus_in_GPa": 39, "Young's_modulus_in_GPa": 101}, "structure": {"cell": {"a": 4.849, "c": 16.058}, "sites": [["Mn", "6b", 0, 0, 0], ["C", "6a", 0, 0, 0.25], ["O", "18e", 0.268, 0, 0.25]], "relaxed_in": "BLYP", "starting_structure": "a measured one from the Crystallography Open Database"}, "notes_on_the_results": {"notes": ["Elastic constants in GPa (atoms relaxed under strains of about 1%, x along a and y in the plane of a and b): C₁₁ = 175, C₁₂ = 76.7, C₁₃ = 54.8, C₃₃ = 109, C₄₄ = 31.2, C₁₄ = 7.7.", "A polycrystal, by Hill's mean: bulk modulus 88.9 GPa, shear modulus 38.7 GPa, Young's modulus 101 GPa, Poisson's ratio 0.31."]}, "run_times": {"this_calculation": ["Our DFT code, BLYP relaxation in a fixed cell for the elastic constants, 5 runs (10 atoms, 196 k-points, spin-polarised): from 7 s (3 steps) to 27 s (5 steps) on 16 vCPUs, summing to 90 s."]}}